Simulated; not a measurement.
{"formula": "Na2PdO2", "space_group": "Immm", "property": "point defect", "of": {"defect": "Mg on Na's site"}, "method": {"name": "r²SCAN supercell at one k-point, searched from several starting structures in PBEsol, corrected for its size, and set against HSE06's band edges", "program": "VASP 6.6.1, with our DFT code for the band edges and the permittivity, and pydefect 0.10.1 for the correction"}, "notes": ["Charges from +1 to −1 were calculated, in a supercell of 60 atoms whose images lie 9.5 Å apart. There, at one mean-value k-point, away from Γ, VASP relaxed ten defect structures with PBEsol, and then, with r²SCAN, the best at each charge that the defect held. A relaxation stops, often at its first step in the second functional, once it is predicted to gain under 4 meV more in the first or 8 meV in the second, and that gain is counted. One that runs out of steps may have up to 50 meV left. The size correction (after Kumagai and Oba) uses a static permittivity of 5.4 to 10.6 by axis.", "O₂ is taken as no richer than at 1000 K and 1 bar, and all else is at 0 K.", "Only the nearest neighbours are listed, so longer bonds may be left out. In such a compound of Pd, HSE06's gap may be too wide as well as too narrow, and the levels' depths err with it. The edges' error also passes into the formation energies of charged states, and of those with a shallow or localised carrier.", "The remaining notes are on the crystal's structure and ground state.", "In our tests on compounds of Rh, Ir, Pd, Pt or Au with oxygen or a halogen, the gap in r²SCAN was typically 30 to 50% narrower than HSE06's, which may itself be too wide."], "caution": "Some of these results are doubtful; see the notes after them.", "values": {"host_band_gap_eV": 3.11, "stable_charges": [1, 0], "further_charges_may_be_stable": true, "transition_levels": [{"charges": "+1/0", "above_valence_band_eV": 2.0, "below_conduction_band_eV": 1.11, "kind": "electron localised at the defect"}], "formation_energy_with_fermi_level_at_valence_band_top_eV": {"+1": 0.24, "0": 2.24}, "formation_energy_with_fermi_level_in_mid_gap_eV": 1.79, "growth_for_these_energies": {"favours_the_defect": "most", "chemical_potentials_from_elements_at_0_K_eV": {"Mg": -3.84, "Na": -0.98}, "in_equilibrium_with": ["elemental Pd", "solid MgO from the Materials Project"]}, "unpaired_electrons": {"+1": 0, "0": 1}, "capture_of_a_carrier": {"charge_before": 0, "captures": "hole", "zero_phonon_line_eV": 2.0, "relaxation_energy_eV": 0.85, "mean_phonon_energy_meV": 55, "huang_rhys_factor": 15.6, "classical_barrier_to_nonradiative_capture_eV": 0.39, "emission_peak_if_radiative_eV": 1.15, "emission_width_at_300_K_eV": 0.57}}, "structure": {"cell": {"a": 3.071, "b": 4.549, "c": 9.63}, "sites": [["Na", "4i", 0, 0, 0.3201], ["Pd", "2a", 0, 0, 0], ["O", "4j", 0.5, 0, 0.14]], "relaxed_in": "r²SCAN", "starting_structure": "a calculated one, made by putting other elements into a structure from the Materials Project or the Crystallography Open Database and relaxing it with the learned potential PET-OMat"}, "ground_state": {"method": "r²SCAN", "program": "our DFT code", "energy_above_hull_meV_per_atom": 0, "magnetic_order": "none"}, "notes_on_the_results": {"notes": ["Aligned by the mean electrostatic potential, HSE06's valence-band top lies 0.90 eV below r²SCAN's, and its conduction-band bottom 0.65 eV above r²SCAN's, whose gap is 1.56 eV with the supercell's settings. Unless it is said below, a deep level stays put while those edges move, so its depth changes by that edge's shift.", "At the level (+1/0) the electron is localised on a single Pd (one with 4 O neighbours). Its energy is taken from the orbital that it fills, in the distorted cell with that orbital empty, since r²SCAN would spread it out, and moves with the conduction-band bottom from r²SCAN to HSE06. It isn't known whether the defect can turn negative, since no starting structure put a second electron into the first one's distortion.", "At a charge of +1, it has 4 O at 2.02 Å, where Na had 4 O at 2.31 Å, and lies 0.3 Å off the site. At a charge of 0 the defect has the localised electron. 57% of its orbital is on one Pd, with 37% in all on four O nearby. The Pd's 4 bonds to O, of 2.02 to 2.06 Å, lengthen by between 0.11 and 0.17 Å.", "At a charge of 0 the defect can capture a hole from the valence-band top, which frees 2.00 eV. The atoms then move, by 2.0 amu^½ Å in mass-weighted distance, and give 0.85 eV to phonons, so the emission peaks at 1.15 eV. Of that relaxation, 0.21 eV is the correction for the cell's size, mostly for the ions' polarisation beyond it. The motion and its forces are only those within the cell. By the forces that set off that motion, the phonons' mean energy is 55 meV, and so the Huang–Rhys factor is 16. That makes the band 0.51 eV wide at half its height in the cold, and 0.57 eV at 300 K. The two states' parabolas cross 0.39 eV up, which is the classical barrier to capture without light. Any error in HSE06's gap passes into these energies. Stiff modes rule the phonons' mean energy, so the Huang–Rhys factor is a lower bound. In our tests in GaN, this method's emission peaks were 0.15 to 0.9 eV too low.", "At a charge of −1 the extra electrons spread widely from each of the search's usual starting structures that settled in PBEsol, whose conduction band lies too low. So four distorted starting structures were relaxed again at a k-point where that band lies 0.31 eV higher. None gave a settled structure with those electrons localised in the gap. A DX centre isn't ruled out.", "By this method an electron also traps itself in the perfect crystal, by 0.49 eV, so no more than the rest of its depth binds it to the defect."], "on_the_method": {"known_error": "Twenty donors' levels were 0.15 eV from measured ones on average, but the seven deeper than 0.1 eV were 0.4 off and the worst 1.4; formation energies were 0.5 eV off for Schottky and Frenkel pairs, nearly all in halides, and a like calculation of neutral oxygen vacancies was 0.8 eV off."}}, "run_times": {"this_property": ["Our DFT code, r²SCAN single point (5 atoms, 135 k-points): 7 s on 4 vCPUs (Intel Xeon).", "Our DFT code, HSE06 single point with band energies (5 atoms, 135 k-points, bands at 7 k-points): 34 s on 16 vCPUs (Intel Xeon).", "Our DFT code, r²SCAN single point with band energies (5 atoms, 384 k-points, bands at 4 k-points): 8 s on 4 vCPUs (Intel Xeon).", "Our DFT code, r²SCAN DFPT Γ-point phonons, permittivity and Born charges with their ground state (5 atoms, 240 k-points, further k-points of its own for the field's response): 12 s on 16 vCPUs (Intel Xeon).", "pydefect, finite-size charge corrections, 15 runs: 2 to 3 s each on 4 vCPUs (AMD EPYC), summing to 36 s.", "Its runs, timed or not, include those on the perfect crystal, and any on an element, but not those behind its hull of competing phases."]}}